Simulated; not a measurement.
{"formula": "La3AlGe", "space_group": "Fmmm", "property": "orbital make-up of the electronic states", "method": {"name": "r²SCAN, with Löwdin's projections of the states", "program": "our DFT code", "known_error": "In our tests on 61 crystals, our DFT code and VASP agreed within 0.05 eV on a centre and 1 point on a share nine times in ten, but another choice of orbitals often changes a share by 10 to 60% of itself, and typically moves a centre by 0.1 eV, or by 0.3 for an early metal's d and 0.7 for a metal's p."}, "notes": ["Our DFT code projects the states on free atoms' orbitals, made orthogonal by Löwdin's method, and our own script averages over energy, so counts and shares are approximate.", "A shell's centre is the mean energy of the middle 80% of its filled states, over all its element's atoms, and its marks are the means around their 10% and 90% points. Its count includes its share of the bonds, so a formally empty shell has one too.", "Energies are from the Fermi level, and states are counted down to −12 eV, or −17 for La 5d, Al 3p, Ge 4s and Ge 4p. A shell may have gaps between its marks, so its centre is a mean and needn't be a level. Weight in a distant band can pull a mark far out, and the centre too.", "Densities of states are of both spins, and are converged to about 5%, except beside narrow peaks and in dips. Those at the Fermi level are averaged over about 0.1 eV, so beside a steep edge they take in its tail.", "The rest of the states lies in shells that aren't named, such as most elements' outer s, or in no orbital, as between the atoms. Most metals' empty p shells aren't projected on, so their neighbours' counts and shares take in part of that weight.", "The d shell of La is wide enough to take in part of the neighbours' states, so its weight in the filled states and at the Fermi level can be too high.", "The f shell of La is empty in the free atom, so its count is mixed in from other states, and its weight in the filled states and at the Fermi level depends much on the projection."], "values": {"filled_shells": {"La 5d": {"electrons_per_atom": 2.2, "centre_eV": -1.77, "lower_mark_eV": -5.3, "upper_mark_eV": -0.4}, "La 4f": {"electrons_per_atom": 0.2, "centre_eV": -1.17, "lower_mark_eV": -3.3, "upper_mark_eV": -0.2}, "Al 3p": {"electrons_per_atom": 2.1, "centre_eV": -1.58, "lower_mark_eV": -3.6, "upper_mark_eV": -0.6}, "Ge 4s": {"electrons_per_atom": 1.3, "centre_eV": -8.1, "lower_mark_eV": -8.5, "upper_mark_eV": -7.1}, "Ge 4p": {"electrons_per_atom": 2.8, "centre_eV": -1.95, "lower_mark_eV": -2.9, "upper_mark_eV": -0.8}}, "states_at_the_fermi_level_per_eV_per_atom": 0.55, "mean_states_per_eV_per_atom_in_ranges_from_the_fermi_level": {"−1.5 to 0 eV": 0.73, "−0.3 to 0 eV": 0.44, "0 to 0.3 eV": 0.87, "0 to 1.5 eV": 1.38}, "shares_at_the_fermi_level_percent": {"La 5d": 67, "La 4f": 10, "Al 3p": 8, "Ge 4p": 7, "Ge 4s": 1, "the rest": 8}, "states_at_the_fermi_level_per_eV_per_atom_of_its_element": {"La 5d": 0.62, "La 4f": 0.089, "Al 3p": 0.22, "Ge 4s": 0.014, "Ge 4p": 0.19}}, "structure": {"cell": {"a": 7.276, "b": 9.444, "c": 16.678}, "sites": [["La", "8i", 0, 0, 0.1903], ["La", "16m", 0, 0.1954, 0.4051], ["Al", "8g", 0.1812, 0, 0], ["Ge", "8f", 0.25, 0.25, 0.25]], "relaxed_in": "r²SCAN", "starting_structure": "a calculated one from the Alexandria database"}, "ground_state": {"method": "r²SCAN", "program": "our DFT code", "energy_above_hull_meV_per_atom": 44, "magnetic_order": "none"}, "notes_on_the_results": {"notes": ["Within 1.5 eV of the Fermi level the density of states, per eV and atom and averaged over about 0.1 eV, is highest (2.48) at the upper end of that range. Within 1.5 eV of the Fermi level it is lowest (0.42) at −0.15 eV."]}, "run_times": {"this_property": ["Our DFT code, r²SCAN single point with density of states (10 atoms, 7×7×7 k-mesh, 12×12×12 k-mesh for the density of states): 35 s on 16 vCPUs (AMD EPYC)."]}}